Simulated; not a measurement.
{"formula": "FeTe", "space_group": "Cmme", "property": "the thermal expansion, the Grüneisen parameter, and the volume and bulk modulus when warm", "method": {"name": "quasi-harmonic phonons, starting from the crystal as relaxed in r²SCAN+rVV10", "program": "The DFT code; the learned potential PET-OMat; the learned potential PET-MAD", "settings": {"functional": "r2SCAN", "axes": false}, "run_in": "r²SCAN+rVV10", "by_quantity": ["bulk modulus: r²SCAN+rVV10, Reuss's bound at 300 K", "Grüneisen parameter: r²SCAN+rVV10, quasi-harmonic to first order, at 300 K", "heat capacity: r²SCAN+rVV10, quasi-harmonic to first order, at constant pressure, with the electrons' part, if any, at 300 K", "linear thermal expansion: r²SCAN+rVV10, quasi-harmonic to first order, at 300 K; a mean over directions", "mean linear thermal expansion: r²SCAN+rVV10, quasi-harmonic to first order; a mean over directions"], "in_general": "Phonons at a few wavevectors are calculated with the crystal pulled and pushed, after relaxing it in the chosen functional. Grüneisen's relation gives the expansion, at the volume of 0 K. Further anharmonicity and magnetic disorder are left out. For 50 simple crystals at 300 K, PBEsol and r²SCAN were typically 5–10% off measurement, and one time in ten a quarter off (Adachi, 2009; Corruccini and Gniewek, 1961; others). The DFT code gives the forces and stresses. Our own scripts take the compliance and the phonons by finite differences, and sum over the modes. Learned potentials, on structures that they relaxed, usually guide the choice of wavevectors and swelling.", "caveats": ["Learned potentials only chose its wavevectors and screened its stability.", "Here the full approximation takes each frequency as a straight line in the strain. In our test on seven cubic crystals, a fifth to a third of its rise over the first-order value came from that simplification.", "This first-order formula was chosen here over the full quasi-harmonic one because it matched measured expansions better, and this crystal may have been among those compared.", "Real crystals have extra Fe between the layers, as in Fe₁.₀₅Te. It is left out here."]}, "caution": "Some of these results are doubtful; see the notes after them.", "values": {"mean_linear_thermal_expansion_at_300_K_by_r²SCAN+rVV10_in_10⁻⁶/K": 16.0, "mean_linear_thermal_expansion_from_300_to_1000_K_by_r²SCAN+rVV10_in_10⁻⁶/K": 16.4, "mean_Grüneisen_parameter_at_300_K_by_r²SCAN+rVV10": 0.66, "thermal_pressure_coefficient_at_300_K_by_r²SCAN+rVV10_in_MPa/K": 1.04, "Reuss_bulk_modulus_at_300_K_by_r²SCAN+rVV10_in_GPa": "19.5 (and 22.3 at 0 K without vibrations)", "heat_capacity_at_constant_pressure_at_300_K_by_r²SCAN+rVV10_in_J/(K·mol_of_atoms)": 24.0, "volume_at_300_K_with_vibrations_by_r²SCAN+rVV10_in_Å³_per_atom": "25.53 (and 25.14 without them)", "mean_linear_thermal_expansion_at_300_K_in_the_full_quasi-harmonic_approximation_by_r²SCAN+rVV10_in_10⁻⁶/K": 18.4, "share_of_the_positive_part_of_the_expansion_at_300_K_that_modes_with_a_negative_Grüneisen_parameter_cancel_by_r²SCAN+rVV10_in_%": 0}, "structure": {"cell": {"a": 5.499, "b": 5.883, "c": 6.217}, "sites": [["Fe", "4a", 0.25, 0, 0], ["Te", "4g", 0, 0.25, 0.2675]], "relaxed_in": "r²SCAN+rVV10", "starting_structure": "a calculated one from the Materials Project"}, "notes_on_the_results": {"notes": ["Thermal expansion, quasi-harmonic to first order, in the DFT code with r²SCAN+rVV10. The phonons are frozen waves at the 8 distinct wavevectors of a superlattice 12.1 Å across, in supercells of up to 48 atoms, with the crystal pulled and pushed by up to 0.8%. The modes that bend and part the layers lie in a small part of the zone, so our own scripts interpolate the force constants to a dense mesh, leaving out the long-range field of any polar mode. As a check, a set that samples the zone more coarsely (the 6 distinct wavevectors of a superlattice 8.1 Å across, in supercells of up to 16 atoms) gives a mean coefficient of 15.8 × 10⁻⁶/K and a mean Grüneisen parameter of 0.65.", "At 300 K the mean linear coefficient is 16.0 × 10⁻⁶/K. The mean coefficient is 12.8 at 100 K, 15.4 at 200 K, 16.3 at 400 K, 16.4 at 500 K, 16.5 at 700 K and 16.6 at 1000 K, and averages 16.4 from 300 to 1000 K. By 1300 K its mean length has changed by over 1.7%, beyond which this first-order theory isn't trusted. At face value, and if the crystal stays solid, it gives 16.6 at 1300 K. The modes and the stiffness are kept as at 0 K, so a real crystal's coefficient usually rises further when hot.", "At 300 K the coefficient is the mean Grüneisen parameter, 0.66, times the heat capacity, 1.56 J/(K cm³), over three times the bulk modulus, 21.6 GPa by Reuss's bound, all at the volume that zero-point motion gives at 0 K. The first two multiply to the thermal pressure coefficient, by which the pressure rises at fixed volume: 1.04 MPa/K. The full quasi-harmonic approximation, which lets the crystal soften as it swells, gives 18.4 × 10⁻⁶/K, and in insulators tends to overshoot. Here the full approximation takes each frequency as a straight line in the strain. In our test on seven cubic crystals, a fifth to a third of its rise over the first-order value came from that simplification.", "The lowest third of the modes, at 61 cm⁻¹ on average and with 75% of their kinetic energy on Te, have a Grüneisen parameter of 1.06, and add 8.9 × 10⁻⁶/K to the mean coefficient. For the middle third (151 cm⁻¹, 51% on Te) those are 0.40 and 3.2, and for the highest (222 cm⁻¹, 76% on Fe) 0.50 and 3.9. In the coarser set of wavevectors the parameters differ from these by up to 0.03, and the frequencies by up to 1%. Modes with a negative Grüneisen parameter cancel under 1% of what the rest adds. In the coarser set that share is 0%.", "Zero-point motion changes the static crystal's volume by +0.41%, and warming to 300 K by a further +1.14%, which makes 25.53 Å³ per atom. That takes the bulk modulus from the static crystal's 22.3 GPa to 19.5. The heat capacity at 300 K is 23.8 J/(K·mol of atoms) at constant volume, and 24.0 at constant pressure.", "The calculated modes' frequencies follow, in cm⁻¹ at the volume of 0 K, with each one's Grüneisen parameter under an even pressure in brackets. At Γ: 82 (0.96), 82 (0.80), 144 (0.73), 182 (0.32), 185 (0.36), 192 (0.30), 218 (0.72), 222 (0.53), 253 (0.44). At q = (0, 0, 1/2): 25 (5.11), 29 (4.93), 39 (5.42), 78 (0.25), 79 (0.67), 138 (0.36), 181 (0.26), 184 (0.31), 194 (0.36), 218 (0.72), 221 (0.52), 253 (0.41). At q = (1/3, 1/3, 0): 46 (2.07), 49 (0.85), 66 (1.14), 74 (0.81), 102 (0.25), 127 (0.35), 187 (0.44), 203 (0.43), 211 (0.54), 214 (0.39), 217 (0.56), 240 (0.44). At q = (1/3, 1/3, 1/2): 43 (1.57), 52 (1.29), 60 (0.31), 72 (0.58), 105 (0.56), 129 (0.50), 187 (0.45), 203 (0.42), 211 (0.56), 214 (0.39), 216 (0.54), 242 (0.44). At q = (2/3, 0, 0): 56 (1.34), 56 (−0.04), 89 (0.22), 91 (1.13), 113 (0.42), 122 (0.39), 174 (0.21), 184 (0.48), 200 (0.53), 221 (0.49), 233 (0.56), 239 (0.49). At q = (2/3, 0, 1/2): 53 (0.95), 60 (0.61), 86 (0.53), 93 (0.71), 112 (0.22), 125 (0.52), 174 (0.19), 184 (0.44), 200 (0.54), 221 (0.51), 233 (0.56), 240 (0.49). At q = (0, 2/3, 0): 53 (1.24), 54 (−0.13), 85 (0.50), 89 (0.87), 109 (0.49), 128 (0.36), 160 (0.35), 185 (0.27), 208 (0.40), 214 (0.61), 229 (0.48), 241 (0.56). At q = (0, 2/3, 1/2): 51 (0.85), 61 (0.92), 84 (0.33), 90 (1.00), 106 (0.19), 128 (0.38), 160 (0.32), 185 (0.26), 208 (0.43), 214 (0.61), 228 (0.46), 241 (0.56). Here q is in the reciprocal axes of the conventional cell.", "In DFT the crystal is stable at the wavevectors that were calculated, at the volume that it has at rest. But in the learned potential PET-OMat, which relaxes the structure in place of DFT, the crystal doesn't keep its structure. None of the distortions that DFT tried, frozen in with nothing relaxed, lowers its energy noticeably. If it has a very soft mode after all, DFT's wavevectors miss what that adds. Left out are defects, melting and other changes of phase, and any anharmonicity beyond the modes' shift with strain. The spins keep their order at 0 K, so what its loss does to the volume, which makes Invar and other magnets shrink, is left out too. In our test in r²SCAN+rVV10 on four simple layered crystals, none of them a halide, the mean coefficient was up to 15% off the measured one, and an axis's up to a third."], "on_the_method": {"caveats": ["In DFT the crystal is stable at the wavevectors that were calculated, at the volume that it has at rest. But in the learned potential PET-OMat, which relaxes the structure in place of DFT, the crystal doesn't keep its structure. None of the distortions that DFT tried, frozen in with nothing relaxed, lowers its energy noticeably. If it has a very soft mode after all, DFT's wavevectors miss what that adds. Left out are defects, melting and other changes of phase, and any anharmonicity beyond the modes' shift with strain. The spins keep their order at 0 K, so what its loss does to the volume, which makes Invar and other magnets shrink, is left out too. In our test in r²SCAN+rVV10 on four simple layered crystals, none of them a halide, the mean coefficient was up to 15% off the measured one, and an axis's up to a third."]}}, "run_times": {"this_calculation": ["The learned potential PET-OMat, relaxation (4 atoms): 15 s on 4 vCPUs (AMD EPYC).", "The learned potential PET-OMat, search for soft phonons and shears in small supercells, with nothing relaxed (8-atom unit cell, 28 irreducible q-points): 39 s on 4 vCPUs (AMD EPYC).", "The learned potential PET-MAD, search for soft phonons and shears in small supercells, with nothing relaxed (8-atom unit cell, 28 irreducible q-points): 52 s on 4 vCPUs (AMD EPYC).", "r²SCAN+rVV10 single point (8 atoms, 200 k-points, spin-polarised): 35 s on 4 vCPUs (Intel Xeon).", "r²SCAN+rVV10 single point, 92 runs (spin-polarised): from 5 s (8 atoms, 200 k-points) to 6.7 min (48 atoms, 48 k-points) on 16 vCPUs, summing to 1.8 h.", "Together these used 29 vCPU-hours."]}}